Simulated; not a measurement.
{"formula": "YAgSe2", "space_group": "P3m1", "property": "effective masses", "method": {"name": "r²SCAN+rVV10 without spin–orbit coupling or phonons, as the bare bands' conductivity masses, averaged over each edge's carriers at 300 K", "program": "The DFT code and BoltzTraP2 26.3.1", "known_error": "In our tests against HSE06 with spin–orbit coupling, r²SCAN's mean masses were 8% off for the electrons of 12 semiconductors and 13% off for the holes of nine, which were mostly too light."}, "notes": ["A carrier's mass is the harmonic mean over directions.", "The distance to the next band is the least at one k-point, among the states within 0.1 eV of the edge.", "Spin–orbit coupling splits a degenerate valence top, and can make the holes' density-of-states mass lighter.", "The remaining notes are on the crystal's structure and ground state.", "r²SCAN+rVV10 puts Cu's and Ag's filled d levels too high, so such a compound's gap is typically 0.6 to 1.1 eV too narrow, and can close."], "caution": "The crystal's structure or ground state is in some doubt; see the notes after the results.", "values": {"electron_mass_mₑ": 0.88, "electron_masses_by_direction_mₑ": {"in the ab plane": 0.7, "along c": 1.8}, "electron_density_of_states_mass_mₑ": 2.4, "effective_density_of_conduction_states_at_300_K_per_cm3": 9.5e+19, "conduction_bottom_at": "L", "distance_to_the_next_conduction_band_eV": 1.49, "hole_mass_mₑ": 0.79, "hole_masses_by_direction_mₑ": {"in the ab plane": 1.1, "along c": 0.5}, "hole_density_of_states_mass_mₑ": 2.3, "effective_density_of_valence_states_at_300_K_per_cm3": 8.8e+19, "valence_top_at": "Γ", "distance_to_the_next_valence_band_eV": 0.0}, "structure": {"cell": {"a": 4.176, "c": 6.877}, "sites": [["Ag", "1a", 0, 0, 0], ["Y", "1b", "1/3", "2/3", 0.4143], ["Se", "1a", 0, 0, 0.6263], ["Se", "1c", "2/3", "1/3", 0.1753]], "relaxed_in": "r²SCAN+rVV10", "starting_structure": "a calculated one from the Open Quantum Materials Database"}, "ground_state": {"method": "r²SCAN+rVV10", "program": "dft", "energy_above_hull_meV_per_atom": 33, "magnetic_order": "none"}, "notes_on_the_results": {"notes": ["Two bands meet at the valence top, to within 5 meV.", "The remaining notes are on the crystal's structure and ground state.", "The crystal lies 33 meV per atom above another structure of this formula, one built by analogy with a form of YAgTe₂, in space group P-42_1m.", "Another structure of this formula, one from the Materials Project in space group P2_12_12_1, lies 21 meV per atom below the crystal."]}, "run_times": {"this_property": ["r²SCAN+rVV10 single point with band energies, 5 runs (4 atoms, 144 k-points): from 17 s (bands at 72 k-points) to 24 s (bands at 287 k-points) on 4 vCPUs (Intel Xeon), summing to 1.7 min.", "BoltzTraP2, band interpolation and Boltzmann transport (4 atoms, 4 bands, 577 irreducible k-points): 8 s on 4 vCPUs (AMD EPYC).", "Together these used 7.3 vCPU-minutes."]}}